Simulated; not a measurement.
{"formula": "ZrTiS4", "space_group": "P-3m1", "property": "electric field gradients and quadrupole couplings", "method": {"name": "r²SCAN+rVV10", "program": "dft", "known_error": "In our tests on 74 crystals, 83 quadrupole couplings of various elements lay typically 10% from the measured ones, and within 25% four times in five, though small ones can be far off."}, "notes": ["The gradients are for atoms at rest. Vzz is the tensor's principal value of largest size. A coupling is the size of eQVzz/h, for the isotope's tabulated quadrupole moment Q (Stone, IAEA, INDC(NDS)-0833, 2021). A site's number counts its element's sites in the structure's order."], "caution": "The crystal's structure or ground state is in some doubt; see the notes after the results.", "values": {"sites": {"Zr": {"Vzz_1e21_V_per_m2": -2.32, "asymmetry": 0.0, "isotope": "91Zr", "quadrupole_coupling_size_MHz": 9.85, "highest_NQR_line_MHz": 2.96}, "Ti": {"Vzz_1e21_V_per_m2": -0.66, "asymmetry": 0.0, "Vzz_axis": "along c", "isotope": "49Ti", "quadrupole_coupling_size_MHz": 3.93, "highest_NQR_line_MHz": 0.842}, "S1": {"Vzz_1e21_V_per_m2": 0.8, "asymmetry": 0.0, "isotope": "33S", "quadrupole_coupling_size_MHz": 1.35, "highest_NQR_line_MHz": 0.673}, "S2": {"Vzz_1e21_V_per_m2": -1.72, "asymmetry": 0.0, "isotope": "33S", "quadrupole_coupling_size_MHz": 2.89, "highest_NQR_line_MHz": 1.45}}}, "structure": {"cell": {"a": 3.553, "c": 11.576}, "sites": [["Zr", "1a", 0, 0, 0], ["Ti", "1b", 0, 0, 0.5], ["S", "2d", "1/3", "2/3", 0.1294], ["S", "2d", "1/3", "2/3", 0.6164]], "relaxed_in": "r²SCAN+rVV10", "starting_structure": "a calculated one from the Materials Project"}, "ground_state": {"method": "r²SCAN+rVV10", "program": "dft", "energy_above_hull_meV_per_atom": 32, "magnetic_order": "none"}, "notes_on_the_results": {"notes": ["The remaining notes are on the crystal's structure and ground state.", "Another structure of this formula, one built by analogy in space group P2/m, lies 9 meV per atom below the crystal.", "At its size, the gap in r²SCAN+rVV10 is typically 20 to 40% too narrow, by our tests, and can be under half the real one."]}, "run_times": {"this_property": ["r²SCAN+rVV10 single point with electric field gradients (6 atoms, 432 k-points): 10 s on 4 vCPUs (AMD EPYC)."]}}